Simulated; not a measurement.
{"formula": "TiSe2", "space_group": "P-3m1", "property": "relaxed structure and ground state", "method": {"name": "r²SCAN-L", "program": "VASP 6.6.1", "in_general": "The crystal is relaxed with density functional theory in VASP, a plane-wave PAW code, using r²SCAN-L, a meta-GGA functional that takes the density's Laplacian in place of the orbitals' kinetic energy, with spin. DFT starts from a learned potential's guess (PET-MAD or PET-OMat) where that lies near the starting structure, and from the starting structure too where the guess goes far. A few collinear magnetic orders are tried wherever a moment survives, and the relaxation keeps the starting symmetry unless such an order lowers it. All this is at 0 K, for perfectly ordered crystals, without zero-point energy, spin–orbit coupling, a Hubbard U or long-range dispersion forces. VASP gives the energies, forces and stresses, and our own optimiser moves the atoms and the cell, with the stress corrected for the finite cutoff. With moments it converges badly in VASP at these settings. In our tests on 16 small magnets a tenth of its runs failed, and only four crystals had a result after four or more hours on 16 CPUs. Four elements that it doesn't take here converged in it to energies that seem too low by over 0.1 eV per atom, and a compound could do the same.", "caveats": ["In our tests this functional took one or more elements, which it isn't run on, to energies that seem too low by over 0.1 eV per atom. A compound could do the same."]}, "structure": {"cell": {"a": 3.561, "c": 6.302}, "sites": [["Ti", "1a", 0, 0, 0], ["Se", "2d", "1/3", "2/3", 0.2412]], "relaxed_in": "r²SCAN-L", "starting_structure": "a measured one from the Crystallography Open Database", "before_relaxation": {"space_group": "P-3m1", "cell": {"a": 3.548, "c": 5.998}, "sites": [["Ti", "1a", 0, 0, 0], ["Se", "2d", "1/3", "2/3", 0.25]]}}, "values": {"volume_Å3_per_atom": 23.07, "density_g_per_cm3": 4.94, "formation_energy_eV_per_atom": -1.248, "band_gap_eV": 0.0, "magnetic_order": "none"}, "measured": ["Measured at an unlisted temperature: a = 3.548 Å and c = 5.998 Å (Angewandte Chemie (German Edition) 60, 68, 1948; COD 1537860). The relaxed volume is 5.8% larger. In the measured cell, the relaxed fractional coordinates put every atom within 0.06 Å of its measured place."], "notes_on_the_results": {"notes": ["Relaxed TiSe₂: space group P-3m1, 3 atoms in the primitive cell, 23.07 Å³ per atom, 4.94 g/cm³", "Neighbours: Ti has 6 Se at 2.56 Å [TiSe₆ octahedron]. Se has 3 Ti at 2.56 Å. The shortest Ti–Ti distance is 3.56 Å.", "The strongest bonds, judged by their lengths, form layers, and the shortest contact between those is Se–Se at 3.86 Å.", "Formation energy: −1.248 eV per atom, from hcp Ti (space group P6_3/mmc) and trigonal Se (space group P3_121).", "Magnetism: no moments. No lower state came from starting with parallel spins.", "Band gap (r²SCAN-L): none, as the valence and conduction bands overlap, by at least 0.28 eV. The density of states at the Fermi level, averaged over about 0.1 eV, is 0.17 per eV per atom."]}, "run_times": {"this_calculation": ["VASP, r²SCAN-L single point, 3 runs (3 atoms, light settings): from 36 s (375 k-points) to 77 s (375 k-points, spin-polarised) on 4 vCPUs, summing to 3.1 min.", "The learned potential PET-OMat, finite-difference Hessian to precondition DFT's relaxation, 2 runs (3 atoms): 8 to 12 s each on 4 vCPUs (AMD EPYC).", "VASP, r²SCAN-L relaxation (3 atoms, 375 k-points, 4 steps): 3.9 min on 4 vCPUs (AMD EPYC).", "VASP, r²SCAN-L relaxation (3 atoms, 1,944 k-points, 4 steps): 4.5 min on 16 vCPUs (AMD EPYC).", "VASP, r²SCAN-L single point with band energies (3 atoms, 847 k-points, bands at 849 k-points): 2.6 min on 16 vCPUs (AMD EPYC).", "Together these used 2.4 vCPU-hours."]}}